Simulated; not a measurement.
{"formula": "Cs3TlCe2S6", "space_group": "C2/m", "property": "Bader charges", "method": {"name": "r²SCAN+rVV10, with Bader's analysis of the density", "program": "our DFT code", "known_error": "In our tests on over 100 crystals, our DFT code's and VASP's mean charges of an element differed by 0.01 e in the median, and by about 0.3 e at most, in perchlorates, where our DFT code's match a calculation with all the electrons."}, "notes": ["Sites are numbered by element in the order of the structure's list, and are given only where an element's atoms differ by 0.05 e or more.", "A Bader charge is not an oxidation state: in a salt it's usually smaller, and in an alloy it also counts how the atoms share the space.", "Our own script averages the atoms' charges, and gives any maximum of the density on a bond between two like atoms of a non-metal or metalloid to those atoms.", "The values leave out spin–orbit coupling.", "The remaining notes are on the crystal's structure and ground state.", "r²SCAN leaves the 4f electron of trivalent Ce at the Fermi level, which can make an insulator a metal. A partly filled 4f shell has several states in r²SCAN, and a calculation can end in one that is up to 0.1 eV per atom above the lowest.", "Without spin–orbit coupling, a narrow gap in r²SCAN+rVV10 of a compound of Sb, Te, Hg or Tl can be too wide as well as too narrow.", "With spin–orbit coupling a gap in r²SCAN+rVV10 is usually too narrow, so it needn't be nearer the real one than the gap without."], "caution": "The crystal's structure or ground state is in some doubt; see the notes after the results.", "structure": {"cell": {"a": 19.914, "b": 4.211, "c": 9.39, "beta": 107.3}, "sites": [["Cs", "2a", 0, 0, 0], ["Cs", "4i", 0.3505, 0, 0.6659], ["Tl", "2c", 0, 0, 0.5], ["Ce", "4i", 0.3294, 0, 0.167], ["S", "4i", 0.1743, 0, 0.6462], ["S", "4i", 0.1817, 0, 0.0418], ["S", "4i", 0.4643, 0, 0.2456]], "relaxed_in": "r²SCAN+rVV10", "starting_structure": "a calculated one from the Alexandria database"}, "values": {"mean_charges_e": {"Cs": 0.79, "Tl": 0.57, "Ce": 1.96, "S": -1.14}, "charges_of_unlike_sites_e": {"S1": -1.17, "S2": -1.18, "S3": -1.08}, "mean_basin_volumes_Å3": {"Cs": 37.2, "Tl": 30.8, "Ce": 19.1, "S": 32.5}}, "ground_state": {"method": "r²SCAN+rVV10", "program": "our DFT code", "energy_above_hull_meV_per_atom": 34, "magnetic_order": "none"}, "notes_on_the_results": {"notes": ["The remaining notes are on the crystal's structure and ground state.", "Its Ce comes out tetravalent, with no moment, which is doubtful in a compound without N, O, F or Cl: in our tests Ce was trivalent in all 30 such compounds that had a gap and a measured structure, though most of their formulas ask for that. So the real crystal, if it exists, may have moments on Ce, and then a narrower gap or none, whatever the method's usual error."]}, "run_times": {"this_property": ["Our DFT code, r²SCAN+rVV10 single point with Bader charges (12 atoms, 108 k-points): 13 s on 16 vCPUs (AMD EPYC)."]}}